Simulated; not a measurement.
{"formula": "GaOF", "space_group": "P4_12_12", "property": "Raman spectrum", "method": {"name": "harmonic modes at Γ, from force constants, Born charges and Raman tensors by perturbation theory in r²SCAN, with Placzek's formula for a powder's areas at 532 nm and 300 K, off resonance", "program": "The DFT code, with our own scripts for the modes, their symmetries and their areas", "known_error": "In our tests on 40 insulators, half of 110 measured Raman lines were met within 1.4%, and nine in ten within 7%; the line of largest area was the one that is measured strongest in 8 of 10 crystals (whose spectra we took from memory), and no efficiency was set against a measured one."}, "notes": ["Strongest means of largest area. Widths aren't calculated, and a narrow line may stand taller.", "Only a few kinds of bond are examined in naming a mode's motion, so it may also stretch others.", "Stability away from Γ wasn't calculated.", "The remaining notes are on the crystal's structure and ground state.", "The gap in r²SCAN is typically 20 to 30% too narrow, by our tests."], "values": {"lines_allowed_by_symmetry": 20, "strongest_line_cm-1": 381, "strongest_line_percent_of_area": 44, "strongest_line_efficiency_1e-9_per_cm_per_sr": 45, "total_efficiency_1e-9_per_cm_per_sr": 100, "lines": [{"frequency_cm-1": 83, "symmetry": "B1", "area_percent_of_strongest": 18, "kinetic_energy_and_motion": "F 55%, O 23%, Ga 22%"}, {"frequency_cm-1": 123, "symmetry": "B1", "area_percent_of_strongest": "<1", "kinetic_energy_and_motion": "Ga 72%, F 22%"}, {"frequency_cm-1": 184, "symmetry": "E", "area_percent_of_strongest": "<1", "kinetic_energy_and_motion": "F 84%"}, {"frequency_cm-1": 186, "symmetry": "B1", "area_percent_of_strongest": "<1", "kinetic_energy_and_motion": "Ga 81%"}, {"frequency_cm-1": 186, "symmetry": "A1", "area_percent_of_strongest": 45, "kinetic_energy_and_motion": "Ga 95%"}, {"frequency_cm-1": 240, "symmetry": "B1", "area_percent_of_strongest": "<1", "kinetic_energy_and_motion": "O 68%, F 31%"}, {"frequency_cm-1": 248, "symmetry": "B2", "area_percent_of_strongest": 8, "kinetic_energy_and_motion": "Ga 97%"}, {"frequency_cm-1": 252, "symmetry": "E", "area_percent_of_strongest": "<1", "kinetic_energy_and_motion": "Ga 70%, F 25%"}, {"frequency_cm-1": 269, "symmetry": "E", "area_percent_of_strongest": "<1", "kinetic_energy_and_motion": "O 55%, Ga 24%, F 21%"}, {"frequency_cm-1": 315, "symmetry": "E", "area_percent_of_strongest": 8, "kinetic_energy_and_motion": "F 71%, O 23%; stretches Ga–F"}, {"frequency_cm-1": 364, "symmetry": "E", "area_percent_of_strongest": 2, "kinetic_energy_and_motion": "Ga 92%"}, {"frequency_cm-1": 365, "symmetry": "B1", "area_percent_of_strongest": "<1", "kinetic_energy_and_motion": "F 86%; stretches Ga–F"}, {"frequency_cm-1": 379, "symmetry": "B2", "area_percent_of_strongest": 23, "kinetic_energy_and_motion": "F 93%; stretches Ga–F"}, {"frequency_cm-1": 381, "symmetry": "A1", "area_percent_of_strongest": 100, "kinetic_energy_and_motion": "F 95%; stretches Ga–F"}, {"frequency_cm-1": 451, "symmetry": "E", "area_percent_of_strongest": "<1", "kinetic_energy_and_motion": "F 67%, Ga 25%; stretches Ga–F"}, {"frequency_cm-1": 622, "symmetry": "E", "area_percent_of_strongest": 1, "kinetic_energy_and_motion": "O 86%; stretches Ga–O"}, {"frequency_cm-1": 641, "symmetry": "B1", "area_percent_of_strongest": 2, "kinetic_energy_and_motion": "O 87%; stretches Ga–O"}, {"frequency_cm-1": 706, "symmetry": "A1", "area_percent_of_strongest": 16, "kinetic_energy_and_motion": "O 91%; stretches Ga–O"}, {"frequency_cm-1": 757, "symmetry": "E", "area_percent_of_strongest": 1, "kinetic_energy_and_motion": "O 90%; stretches Ga–O"}, {"frequency_cm-1": 785, "symmetry": "B2", "area_percent_of_strongest": 2, "kinetic_energy_and_motion": "O 91%; stretches Ga–O"}], "optical_modes_by_where_symmetry_allows_them": {"Raman": "3A1 + 6B1 + 3B2", "infrared": "5A2", "Raman and infrared": "8E"}, "mean_electronic_permittivity": 2.92}, "structure": {"cell": {"a": 4.886, "c": 5.604}, "sites": [["Ga", "4a", 0.0648, 0.0648, 0], ["O", "4a", 0.3328, 0.3328, 0], ["F", "4a", 0.6895, 0.6895, 0]], "relaxed_in": "r²SCAN", "starting_structure": "a calculated one, made by putting other elements into a structure from the Materials Project or the Crystallography Open Database and relaxing it with the learned potential PET-OMat"}, "ground_state": {"method": "r²SCAN", "program": "dft", "energy_above_hull_meV_per_atom": 14, "magnetic_order": "none"}, "notes_on_the_results": {"notes": ["A spectrum might not resolve the strongest and the line at 379.2 cm⁻¹. As one line, they would have an efficiency of 55.0 × 10⁻⁹ per cm and steradian, but only vibrations that symmetry makes equal count as one line here.", "In the vibration at 381 cm⁻¹, with the largest move of an atom taken as 0.1 Å, the first-order changes of length include −0.01 to +0.02 Å for Ga–O (1.85 to 1.87 Å long) and +0.07 Å for Ga–F (1.97 Å long).", "Polar modes are given at their transverse frequencies, with only the Raman area that is scattered within about 15 cm⁻¹ of those. Their longitudinal and oblique waves scatter at other frequencies, up to 818 cm⁻¹, and are left out of the lines, the total and the shares."]}, "run_times": {"this_property": ["r²SCAN DFPT Γ-point phonons, permittivity and Born charges with their ground state (12 atoms, 64 k-points, further k-points of its own for the field's response): 13 s on 16 vCPUs (AMD EPYC).", "r²SCAN DFPT Raman tensors and χ⁽²⁾ with their ground state (12 atoms, 48 k-points, 5×5×5 k-mesh for the density and further k-points of its own for the field's response): 46 s on 16 vCPUs (Intel Xeon).", "Together these used 16 vCPU-minutes."]}}